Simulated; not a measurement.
{"formula": "BeZnGe2As4", "space_group": "I-42m", "property": "point defect", "of": {"defect": "Al on Zn's site"}, "method": {"name": "r²SCAN supercell at one k-point, searched from several starting structures in PBEsol, corrected for its size, and set against HSE06's band edges", "program": "VASP 6.6.1, with our DFT code for the band edges and the permittivity, and pydefect 0.10.1 for the correction", "known_error": "Twenty donors' levels were 0.15 eV from measured ones on average, but the seven deeper than 0.1 eV were 0.4 off and the worst 1.4; formation energies were 0.5 eV off for Schottky and Frenkel pairs, nearly all in halides, and a like calculation of neutral oxygen vacancies was 0.8 eV off; those tests had no host whose gap r²SCAN closes."}, "caution": "Some of these results are doubtful; see the notes after them.", "values": {"host_band_gap_eV": 0.46, "stable_charges": [1, 0], "transition_levels": [{"charges": "+1/0", "above_valence_band_eV": 0.45, "below_conduction_band_eV": 0.01, "kind": "shallow donor"}], "formation_energy_with_fermi_level_at_valence_band_top_eV": {"+1": -0.21, "0": 0.24}, "formation_energy_with_fermi_level_in_mid_gap_eV": 0.02, "growth_for_these_energies": {"favours_the_defect": "most", "chemical_potentials_from_elements_at_0_K_eV": {"Al": -1.13, "Zn": -0.67}, "in_equilibrium_with": ["the phases into which the crystal would decompose, in its place", "solid ZnGeAs₂ from the Materials Project", "solid AlAs from the Materials Project", "solid GeAs from the Materials Project"]}}, "structure": {"cell": {"a": 5.536, "c": 10.987}, "sites": [["Be", "2a", 0, 0, 0], ["Zn", "2b", 0, 0, 0.5], ["Ge", "4d", 0, 0.5, 0.25], ["As", "8i", 0.2367, 0.2367, 0.1157]], "relaxed_in": "r²SCAN", "starting_structure": "a calculated one from the Alexandria database"}, "ground_state": {"method": "r²SCAN", "program": "our DFT code", "energy_above_hull_meV_per_atom": 15, "magnetic_order": "none"}, "notes_on_the_results": {"notes": ["Charges from +1 to −1 were calculated, in a supercell of 48 atoms whose images lie 10.3 Å apart. There, at one mean-value k-point, away from Γ, VASP relaxed ten defect structures with PBEsol, and then, with r²SCAN, the best at each charge that the defect held. A relaxation stops, often at its first step in the second functional, once it is predicted to gain under 4 meV more in the first or 8 meV in the second, and that gain is counted. One that runs out of steps may have up to 50 meV left. The size correction (after Kumagai and Oba) uses a static permittivity of 12.9 to 13.2 by axis, from our DFT code's perturbation theory with r²SCAN. That functional gives this crystal a direct gap of only 0.35 eV, so the permittivity is a rough one, from a coarse k-mesh that avoids the points of high symmetry.", "Aligned by the mean electrostatic potential, HSE06's valence-band top lies 0.20 eV below r²SCAN's, and its conduction-band bottom 0.17 eV above r²SCAN's, whose gap is 0.09 eV with the supercell's settings. Unless it is said below, a deep level stays put while those edges move, so its depth changes by that edge's shift.", "The level (+1/0) is shallow: no deeper state of its electron was found by a search that began in PBEsol, and a hydrogen-like model with a calculated band mass of 0.14 free-electron masses binds it by roughly 0.011 eV.", "At a charge of +1, it has 4 As at 2.46 Å, where Zn had 4 As at 2.42 Å.", "These energies put the crystal 15 meV per atom above its competing phases of other formulas, which is within the functional's error, so it is taken as level with them, which narrows the chemical potentials' range or fixes them.", "At a charge of −1 the extra electrons spread widely from each of the search's usual starting structures that settled in PBEsol, whose conduction band lies too low. So four distorted starting structures were relaxed again at a k-point where that band lies 0.12 eV higher. None gave a settled structure with those electrons localised in the gap. A DX centre isn't ruled out.", "With the Fermi level less than 0.21 eV above the valence-band top its energy is below zero, so it would form until it had pushed the Fermi level back.", "With so narrow a gap in r²SCAN the bands are far from parabolic, so the band mass is rough, and so is a shallow level's depth. Only the nearest neighbours are listed, so longer bonds may be left out.", "The remaining notes are on the crystal's structure and ground state.", "In r²SCAN, a gap as narrow as this crystal's is often half the real one, or less."]}, "run_times": {"this_property": ["Our DFT code, r²SCAN single point, 2 runs (8 atoms): 6 s (75 k-points) and 9 s (245 k-points) on 4 vCPUs (AMD EPYC).", "Our DFT code, r²SCAN single point with band energies, 4 runs (8 atoms, 147 k-points): from 8 s (bands at 7 k-points) to 17 s (bands at 90 k-points) on 4 vCPUs (AMD EPYC), summing to 41 s.", "Our DFT code, HSE06 single point with band energies, 2 runs (8 atoms, 5×5×5 k-mesh, bands at 3 k-points): 78 to 80 s each on 16 vCPUs (AMD EPYC).", "Our DFT code, r²SCAN DFPT permittivity and Born charges with their ground state (8 atoms, 75 k-points): 11 min on 4 vCPUs (AMD EPYC).", "Our DFT code, r²SCAN DFPT Γ-point phonons with their ground state (8 atoms, 75 k-points): 7.8 min on 16 vCPUs (AMD EPYC).", "pydefect, finite-size charge corrections, 9 runs: 2 to 4 s each on 4 vCPUs (AMD EPYC), summing to 30 s.", "Its runs, timed or not, include those on the perfect crystal, and any on an element, but not those behind its hull of competing phases."]}}